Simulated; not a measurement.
{"formula": "Ba2Mn2TiSi2O9(PO4)", "space_group": "P-1", "property": "electric field gradients and quadrupole couplings", "method": {"name": "r²SCAN+U (U = 1.7 eV on Mn and 1.4 eV on Ti)", "program": "dft", "known_error": "In our tests on 74 crystals, none a known magnet or with a U, 83 quadrupole couplings lay typically 10% from the measured ones, but small ones can be far off, and in four salts with nearly degenerate d orbitals Fe's Mössbauer splittings were mostly 1.6 to 3 times too large."}, "notes": ["The gradients are for atoms at rest. Vzz is the tensor's principal value of largest size. A coupling is the size of eQVzz/h, for the isotope's tabulated quadrupole moment Q (Stone, IAEA, INDC(NDS)-0833, 2021). A site's number counts its element's sites in the structure's order.", "The gradients are those of the magnetic state, whose order, uneven filling of the orbitals or slight distortion can give a site a gradient or an asymmetry that the structure's symmetry forbids. Where it makes a site's atoms differ, the largest is given. An NQR line leaves out the hyperfine field of that order, which would split it.", "The remaining notes are on the crystal's structure and ground state.", "In our tests on oxides, the gap in r²SCAN with a U missed measured ones by 0.5 eV on average, and was about as often too wide as too narrow.", "r²SCAN+U can choose the wrong magnetic order, or give one to a crystal that really has none."], "caution": "Some of these results are doubtful; see the notes after them.", "values": {"sites": {"Ba1": {"Vzz_1e21_V_per_m2": -13.0, "asymmetry": 0.22, "isotope": "137Ba", "quadrupole_coupling_size_MHz": 74.0, "highest_NQR_line_MHz": 37.3}, "Ba2": {"Vzz_1e21_V_per_m2": -7.82, "asymmetry": 0.73, "isotope": "137Ba", "quadrupole_coupling_size_MHz": 44.6, "highest_NQR_line_MHz": 24.2}, "Mn1": {"Vzz_1e21_V_per_m2": 3.43, "asymmetry": 0.44, "Vzz_axis": "at 71° to its shortest bond (to O)", "isotope": "55Mn", "quadrupole_coupling_size_MHz": 27.4, "highest_NQR_line_MHz": 7.93}, "Mn2": {"Vzz_1e21_V_per_m2": 5.85, "asymmetry": 0.24, "Vzz_axis": "at 90° to its shortest bond (to O)", "isotope": "55Mn", "quadrupole_coupling_size_MHz": 46.7, "highest_NQR_line_MHz": 13.9}, "Mn3": {"Vzz_1e21_V_per_m2": -8.71, "asymmetry": 0.25, "Vzz_axis": "towards a neighbouring O", "isotope": "55Mn", "quadrupole_coupling_size_MHz": 69.5, "highest_NQR_line_MHz": 20.6}, "Ti": {"Vzz_1e21_V_per_m2": 6.03, "asymmetry": 0.29, "isotope": "49Ti", "quadrupole_coupling_size_MHz": 36.0, "highest_NQR_line_MHz": 7.65}, "Si1": {"Vzz_1e21_V_per_m2": -1.86, "asymmetry": 0.82}, "Si2": {"Vzz_1e21_V_per_m2": -1.8, "asymmetry": 0.93}, "P": {"Vzz_1e21_V_per_m2": -1.0, "asymmetry": 0.37}, "O1": {"Vzz_1e21_V_per_m2": 7.33, "asymmetry": 0.16, "isotope": "17O", "quadrupole_coupling_size_MHz": 4.54, "highest_NQR_line_MHz": 1.35}, "O2": {"Vzz_1e21_V_per_m2": 5.69, "asymmetry": 0.35, "isotope": "17O", "quadrupole_coupling_size_MHz": 3.52, "highest_NQR_line_MHz": 1.03}, "O3": {"Vzz_1e21_V_per_m2": 5.72, "asymmetry": 0.34, "isotope": "17O", "quadrupole_coupling_size_MHz": 3.54, "highest_NQR_line_MHz": 1.04}, "O4": {"Vzz_1e21_V_per_m2": -8.19, "asymmetry": 0.72, "isotope": "17O", "quadrupole_coupling_size_MHz": 5.07, "highest_NQR_line_MHz": 1.4}, "O5": {"Vzz_1e21_V_per_m2": -0.99, "asymmetry": 0.64, "isotope": "17O", "quadrupole_coupling_size_MHz": 0.612, "highest_NQR_line_MHz": 0.172}, "O6": {"Vzz_1e21_V_per_m2": 8.31, "asymmetry": 0.03, "isotope": "17O", "quadrupole_coupling_size_MHz": 5.14, "highest_NQR_line_MHz": 1.54}, "O7": {"Vzz_1e21_V_per_m2": 7.47, "asymmetry": 0.14, "isotope": "17O", "quadrupole_coupling_size_MHz": 4.63, "highest_NQR_line_MHz": 1.38}, "O8": {"Vzz_1e21_V_per_m2": 8.07, "asymmetry": 0.22, "isotope": "17O", "quadrupole_coupling_size_MHz": 4.99, "highest_NQR_line_MHz": 1.48}, "O9": {"Vzz_1e21_V_per_m2": -4.31, "asymmetry": 0.95, "isotope": "17O", "quadrupole_coupling_size_MHz": 2.67, "highest_NQR_line_MHz": 0.711}, "O10": {"Vzz_1e21_V_per_m2": 4.27, "asymmetry": 1.0, "isotope": "17O", "quadrupole_coupling_size_MHz": 2.64, "highest_NQR_line_MHz": 0.7}, "O11": {"Vzz_1e21_V_per_m2": 5.67, "asymmetry": 0.35, "isotope": "17O", "quadrupole_coupling_size_MHz": 3.51, "highest_NQR_line_MHz": 1.03}, "O12": {"Vzz_1e21_V_per_m2": 5.66, "asymmetry": 0.35, "isotope": "17O", "quadrupole_coupling_size_MHz": 3.5, "highest_NQR_line_MHz": 1.03}, "O13": {"Vzz_1e21_V_per_m2": 7.32, "asymmetry": 0.15, "isotope": "17O", "quadrupole_coupling_size_MHz": 4.53, "highest_NQR_line_MHz": 1.35}}}, "structure": {"cell": {"a": 5.415, "b": 7.042, "c": 14.727, "alpha": 84.31, "beta": 88.05, "gamma": 89.78}, "sites": [["Ba", "2i", 0.2359, 0.3466, 0.6627], ["Ba", "2i", 0.2603, 0.1744, 0.3994], ["Mn", "1a", 0, 0, 0], ["Mn", "1c", 0, 0.5, 0], ["Mn", "2i", 0.4835, 0.2479, 0.9976], ["Ti", "2i", 0.2256, 0.798, 0.7975], ["Si", "2i", 0.2786, 0.4886, 0.1851], ["Si", "2i", 0.2809, 0.9309, 0.1889], ["P", "2i", 0.2509, 0.7198, 0.4782], ["O", "2i", 0.0241, 0.836, 0.4441], ["O", "2i", 0.0223, 0.392, 0.2232], ["O", "2i", 0.0266, 0.0118, 0.2299], ["O", "2i", 0.1313, 0.2592, 0.9571], ["O", "2i", 0.2232, 0.7796, 0.9172], ["O", "2i", 0.24, 0.6999, 0.5842], ["O", "2i", 0.2555, 0.5286, 0.4371], ["O", "2i", 0.281, 0.7021, 0.2177], ["O", "2i", 0.3011, 0.5027, 0.0722], ["O", "2i", 0.2999, 0.9693, 0.0759], ["O", "2i", 0.4752, 0.9914, 0.7671], ["O", "2i", 0.4803, 0.6141, 0.7719], ["O", "2i", 0.4844, 0.8349, 0.445]], "relaxed_in": "r²SCAN+U (U = 1.7 eV on Mn and 1.4 eV on Ti)", "starting_structure": "a calculated one from the Materials Project"}, "ground_state": {"method": "r²SCAN+U", "program": "dft", "energy_above_hull_meV_per_atom": 30, "magnetic_order": "ferromagnetic", "kind_of_order_is_decided_in_this_method": false}, "notes_on_the_results": {"notes": ["By Löwdin's projections, Mn1's d orbitals hold 5.00 electrons, and dxy + dx²−y² − (dxz + dyz)/2 − dz² is −0.22, with z along the axis of Vzz; Mn2's d orbitals hold 5.01 electrons, and dxy + dx²−y² − (dxz + dyz)/2 − dz² is −0.24, with z along the axis of Vzz; Mn3's d orbitals hold 5.19 electrons, and dxy + dx²−y² − (dxz + dyz)/2 − dz² is −0.03, with z along the axis of Vzz. These counts move charge from anions to cations, so they compare only between sites with like neighbours, and to about 0.03 electron. A positive imbalance makes Vzz more positive, but uneven p orbitals, which aren't counted, often outweigh it.", "Where the asymmetry is near 1, Vzz's sign and axis say little.", "The remaining notes are on the crystal's structure and ground state.", "The magnetic order is undecided, since the lowest states are too close to rank with confidence.", "The electrons with a U may settle in several states, and this is the lowest that a search found in this cell."]}, "run_times": {"this_property": ["r²SCAN+U single point with electric field gradients (42 atoms, 80 k-points, spin-polarised): 1.7 min on 16 vCPUs (AMD EPYC).", "r²SCAN+U single point (42 atoms, 80 k-points, spin-polarised): 2.8 min on 16 vCPUs (AMD EPYC).", "Together these used 72 vCPU-minutes."]}}